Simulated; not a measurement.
{"material": "Al₃Sc(111) on LiF(110) (rock salt structure)", "family": "metal films on oxides and halides", "design": {"metal": "Al3Sc(111)", "substrate": "LiF(110)"}, "interface": "Al₃Sc(111) on LiF(110) (rock salt structure)", "metal_structure": "L1₂", "model": "A clean film on a clean face, at 0 K. It is strained to a common cell with at least six of its atoms to a layer, and never to a smaller one or a multiple of that, even where the two lattices match, so it usually meets the face at many different sites. The work of adhesion is the work to part them, or twice the metal's surface energy if that is less. The contact angle follows from it by the Young–Dupré equation.", "method": "r²SCAN+rVV10 with PAW at 450 eV, in the DFT code. The learned potential PET-MAD searched for the face's reconstruction and the film's placing, and DFT relaxed the lowest that it found, with the ceramic's lower half held and the film's outer layers rigid. There is no dipole correction. Each material's crystal and surface energy, and an insulator's band edges, were calculated once beforehand, and aren't among this design's timed runs.", "check_against_measurements": {"summary": "The work of adhesion was compared with published wetting, mostly read at second hand (Harding 1970, Ogino 1973, Li 1992, Gladkikh 2015, and others). Nearly all is of liquid drops, whose works were divided by 0.78, the median ratio of the liquids' measured tensions to the calculated surface energies. On 46 pairs, changes were 0.73 J/m² off, against 0.84 for predicting none, but changes of substrate alone were no better than predicting none, and Fe, Co and Ni on silica came out about 1 J/m² too low. So the least change is supported only for a change of metal. A single contact angle, fitted to all pairs, does better, at 0.60. Pairs that reacted in the laboratory were left out, though some are allowed here, such as Ti on MgO. The angle was not scored, and the height and the barrier are unchecked. Three pairs that were found later, on Y₂O₃ and BaTiO₃, were missed by 0.4 to 0.6 J/m², and leave those figures nearly as they are. Only 16 of the listed crystals were compared, so the rest are unchecked, as are films of Sb, Bi and compounds.", "properties": {"work of adhesion": {"bar": "missed, with an error in a change of 0.73 J/m² where at most 0.45 was allowed, and 73% of signs right where 80% were needed", "least_change_taken_as_resolved": "0.8 J/m²"}}, "failed": {"a work of adhesion's change between two substrates": "an error in a change of 0.68 J/m², against a bar of 0.45 and 0.60 for predicting no change"}}, "warnings": ["The film is perfectly ordered, and none of its elements is let gather at a face. Its contact angle is only formal."], "work_of_adhesion_J_per_m2": 0.58, "work_to_part_J_per_m2": 0.58, "work_to_part_before_sides_relax_J_per_m2": 1.18, "work_to_part_by_PET_MAD_J_per_m2": 0.63, "given_back_as_sides_relax_J_per_m2": {"film": 0.15, "ceramic": 0.45}, "contact_angle_degrees": 128, "metal_surface_energy_J_per_m2": 1.5, "ceramic_surface_energy_mean_of_both_faces_J_per_m2": 1.05, "first_layer_above_highest_ceramic_atom_angstrom": 2.04, "first_layer_to_nearest_ceramic_atom": {"Al–F": {"least_angstrom": 3.01, "mean_angstrom": 3.35, "film_atoms": 9, "film_atoms_near_the_least": 4, "near_means_within_angstrom": 0.35}, "Al–Li": {"least_angstrom": 3.06, "mean_angstrom": 3.24, "film_atoms": 9, "film_atoms_near_the_least": 7, "near_means_within_angstrom": 0.35}, "Sc–F": {"least_angstrom": 2.02, "mean_angstrom": 2.08, "film_atoms": 3, "film_atoms_near_the_least": 3, "near_means_within_angstrom": 0.35}, "Sc–Li": {"least_angstrom": 3.08, "mean_angstrom": 3.13, "film_atoms": 3, "film_atoms_near_the_least": 3, "near_means_within_angstrom": 0.35}}, "in_the_top_angstrom_of_a_cell_of_the_bare_face": "1 F and 1 Li", "area_angstrom2": 89.3, "film_principal_strains": [0.0603, -0.026], "angle_as_laid_between_film_shortest_in_plane_bond_and_face_shortest_repeat_degrees": 0.0, "k_mesh": [5, 2, 1], "electron_barrier_with_HSE06_edges_eV": 5.06, "ceramic_HSE06_gap_on_its_mesh_eV": 11.8, "barrier_range_over_the_middle_atoms_eV": 0.79, "barrier_definition": "The bulk's HSE06 conduction edge, lined up on the electrostatic potential at the slab's middle atoms, less the slab's r²SCAN+rVV10 Fermi level. The range is the span of those atoms' line-ups. That span is between single sites of a thin, relaxed slab, and isn't the mean's error. In 173 test designs the innermost atoms alone moved the mean by at most about 0.25 eV.", "bulk_HSE06_and_r2SCAN_edges_seconds_on_16_CPUs": 9, "crystals": ["Al₃Sc is indexed in Pm-3m, with a = 4.079 Å, as DFT relaxed it. It started from the Materials Project's entry mp-2121, which PET-MAD relaxed first."], "structure_relaxed_by_PET_MAD": {"cell_angstrom": [[-5.619, 0.0, 0.0], [-2.81, -15.893, 0.0], [0.0, 0.0, 27.953]], "elements": ["F", "F", "F", "F", "F", "F", "F", "F", "Li", "Li", "Li", "Li", "Li", "Li", "Li", "Li", "F", "F", "F", "F", "F", "F", "F", "F", "Li", "Li", "Li", "Li", "Li", "Li", "Li", "Li", "F", "F", "F", "F", "F", "F", "F", "F", "Li", "Li", "Li", "Li", "Li", "Li", "Li", "Li", "F", "F", "F", "F", "F", "F", "F", "F", "Li", "Li", "Li", "Li", "Li", "Li", "Li", "Li", "F", "F", "F", "F", "F", "F", "F", "F", "Li", "Li", "Li", "Li", "Li", "Li", "Li", "Li", "F", "F", "F", "F", "F", "F", "F", "F", "Li", "Li", "Li", "Li", "Li", "Li", "Li", "Li", "Al", "Al", "Al", "Al", "Al", "Al", "Al", "Al", "Al", "Sc", "Sc", "Sc", "Al", "Al", "Al", "Al", "Al", "Al", "Al", "Al", "Al", "Sc", "Sc", "Sc", "Al", "Al", "Al", "Al", "Al", "Al", "Al", "Al", "Al", "Sc", "Sc", "Sc", "Al", "Al", "Al", "Al", "Al", "Al", "Al", "Al", "Al", "Sc", "Sc", "Sc"], "positions_angstrom": [[-5.622, -9.932, 5.5], [-5.622, -5.959, 5.5], [-5.622, -1.986, 5.5], [-2.813, -9.932, 5.5], [-2.813, -5.959, 5.5], [-2.813, -1.986, 5.5], [-5.622, -13.905, 5.5], [-2.813, -13.905, 5.5], [-5.62, -11.926, 5.62], [-5.62, -7.953, 5.62], [-5.62, -3.98, 5.62], [-2.81, -11.926, 5.62], [-2.81, -7.953, 5.62], [-2.81, -3.98, 5.62], [-2.81, -0.006, 5.62], [-5.62, -0.006, 5.62], [-4.217, -11.918, 6.854], [-4.217, -7.945, 6.854], [-4.217, -3.972, 6.854], [-7.026, -11.918, 6.854], [-1.407, -7.945, 6.854], [-1.407, -3.972, 6.854], [-4.217, -15.892, 6.854], [-7.026, -15.892, 6.854], [-4.218, -9.935, 6.802], [-4.218, -5.962, 6.802], [-4.218, -1.989, 6.802], [-7.028, -9.935, 6.802], [-1.409, -5.962, 6.802], [-1.409, -1.989, 6.802], [-4.218, -13.909, 6.802], [-7.028, -13.909, 6.802], [-5.619, -9.933, 8.314], [-5.619, -5.96, 8.314], [-5.619, -1.987, 8.314], [-2.81, -9.933, 8.314], [-2.81, -5.96, 8.314], [-2.81, -1.987, 8.314], [-5.619, -13.906, 8.314], [-2.81, -13.906, 8.314], [-5.619, -11.92, 8.314], [-5.619, -7.946, 8.314], [-5.619, -3.973, 8.314], [-2.81, -11.92, 8.314], [-2.81, -7.946, 8.314], [-2.81, -3.973, 8.314], [-2.81, 0.0, 8.314], [0.0, 0.0, 8.314], [-4.216, -11.918, 9.664], [-4.214, -7.914, 9.812], [-4.213, -3.974, 9.776], [-7.024, -11.926, 9.675], [-1.405, -7.916, 9.705], [-1.404, -3.971, 9.854], [-1.405, -0.029, 9.697], [-4.214, -0.024, 9.795], [-4.216, -9.943, 9.625], [-4.214, -5.953, 9.716], [-4.213, -1.991, 9.716], [-7.025, -9.967, 9.635], [-1.405, -5.96, 9.682], [-1.404, -1.99, 9.667], [-4.216, -13.876, 9.621], [-7.025, -13.904, 9.621], [-5.601, -9.942, 11.076], [-5.604, -6.007, 11.347], [-5.59, -1.92, 11.318], [-2.826, -9.943, 11.075], [-2.817, -6.006, 11.351], [-2.838, -1.918, 11.32], [-5.636, -13.909, 11.068], [-2.791, -13.909, 11.07], [-5.614, -11.918, 11.064], [-5.683, -8.016, 11.102], [-5.628, -3.963, 11.263], [-2.812, -11.918, 11.065], [-2.746, -8.018, 11.111], [-2.796, -3.963, 11.263], [-2.733, 0.058, 11.09], [-0.075, 0.056, 11.085], [-4.216, -12.042, 12.363], [-4.199, -8.757, 13.198], [-4.21, -3.962, 12.515], [-7.025, -11.799, 12.394], [-1.399, -8.086, 12.426], [-1.397, -3.843, 12.879], [-4.21, -15.775, 12.428], [-7.01, -14.944, 13.299], [-4.212, -10.271, 12.281], [-4.209, -5.746, 12.634], [-4.213, -2.178, 12.638], [-7.019, -9.953, 12.394], [-1.397, -6.28, 12.61], [-1.403, -1.725, 12.57], [-4.209, -13.898, 12.368], [-7.022, -13.556, 12.248], [-9.806, -14.234, 15.473], [-7.0, -8.981, 15.463], [-6.996, -19.676, 15.468], [-5.582, -11.775, 15.37], [-8.391, -6.44, 15.405], [-8.406, -17.204, 15.405], [-8.406, -11.768, 15.377], [-5.6, -6.438, 15.41], [-11.206, -17.204, 15.408], [-6.996, -14.526, 15.252], [-9.809, -9.058, 15.184], [-9.807, -19.764, 14.976], [-6.993, -16.184, 17.699], [-9.804, -10.845, 17.677], [-6.995, -5.508, 17.663], [-8.394, -13.47, 17.704], [-5.589, -8.173, 17.695], [-11.202, -18.802, 17.68], [-5.596, -13.472, 17.704], [-8.404, -8.173, 17.695], [-8.407, -18.802, 17.678], [-9.804, -16.122, 17.756], [-6.996, -10.819, 17.792], [-4.186, -5.545, 17.821], [-6.994, -12.568, 20.098], [-9.803, -7.27, 20.098], [-9.803, -17.866, 20.098], [-11.208, -15.217, 20.098], [-8.399, -9.919, 20.098], [-8.399, -20.514, 20.098], [-8.399, -15.217, 20.098], [-5.589, -9.919, 20.098], [-11.208, -20.514, 20.098], [-9.803, -12.568, 20.098], [-6.994, -7.27, 20.098], [-6.994, -17.866, 20.098], [-9.803, -14.334, 22.453], [-6.994, -9.036, 22.453], [-6.994, -19.632, 22.453], [-5.589, -11.685, 22.453], [-8.399, -6.388, 22.453], [-8.399, -16.983, 22.453], [-8.399, -11.685, 22.453], [-5.589, -6.388, 22.453], [-11.208, -16.983, 22.453], [-6.994, -14.334, 22.453], [-9.803, -9.036, 22.453], [-9.803, -19.632, 22.453]]}, "structure_relaxed_by_DFT": {"cell_angstrom": [[-5.619, 0.0, 0.0], [-2.81, -15.893, 0.0], [0.0, 0.0, 27.953]], "elements": ["F", "F", "F", "F", "F", "F", "F", "F", "Li", "Li", "Li", "Li", "Li", "Li", "Li", "Li", "F", "F", "F", "F", "F", "F", "F", "F", "Li", "Li", "Li", "Li", "Li", "Li", "Li", "Li", "F", "F", "F", "F", "F", "F", "F", "F", "Li", "Li", "Li", "Li", "Li", "Li", "Li", "Li", "F", "F", "F", "F", "F", "F", "F", "F", "Li", "Li", "Li", "Li", "Li", "Li", "Li", "Li", "F", "F", "F", "F", "F", "F", "F", "F", "Li", "Li", "Li", "Li", "Li", "Li", "Li", "Li", "F", "F", "F", "F", "F", "F", "F", "F", "Li", "Li", "Li", "Li", "Li", "Li", "Li", "Li", "Al", "Al", "Al", "Al", "Al", "Al", "Al", "Al", "Al", "Sc", "Sc", "Sc", "Al", "Al", "Al", "Al", "Al", "Al", "Al", "Al", "Al", "Sc", "Sc", "Sc", "Al", "Al", "Al", "Al", "Al", "Al", "Al", "Al", "Al", "Sc", "Sc", "Sc", "Al", "Al", "Al", "Al", "Al", "Al", "Al", "Al", "Al", "Sc", "Sc", "Sc"], "positions_angstrom": [[-5.622, -9.932, 5.5], [-5.622, -5.959, 5.5], [-5.622, -1.986, 5.5], [-2.813, -9.932, 5.5], [-2.813, -5.959, 5.5], [-2.813, -1.986, 5.5], [-5.622, -13.905, 5.5], [-2.813, -13.905, 5.5], [-5.62, -11.926, 5.62], [-5.62, -7.953, 5.62], [-5.62, -3.98, 5.62], [-2.81, -11.926, 5.62], [-2.81, -7.953, 5.62], [-2.81, -3.98, 5.62], [-2.81, -0.006, 5.62], [-5.62, -0.006, 5.62], [-4.217, -11.918, 6.854], [-4.217, -7.945, 6.854], [-4.217, -3.972, 6.854], [-7.026, -11.918, 6.854], [-1.407, -7.945, 6.854], [-1.407, -3.972, 6.854], [-4.217, -15.892, 6.854], [-7.026, -15.892, 6.854], [-4.218, -9.935, 6.802], [-4.218, -5.962, 6.802], [-4.218, -1.989, 6.802], [-7.028, -9.935, 6.802], [-1.409, -5.962, 6.802], [-1.409, -1.989, 6.802], [-4.218, -13.909, 6.802], [-7.028, -13.909, 6.802], [-5.619, -9.933, 8.314], [-5.619, -5.96, 8.314], [-5.619, -1.987, 8.314], [-2.81, -9.933, 8.314], [-2.81, -5.96, 8.314], [-2.81, -1.987, 8.314], [-5.619, -13.906, 8.314], [-2.81, -13.906, 8.314], [-5.619, -11.92, 8.314], [-5.619, -7.946, 8.314], [-5.619, -3.973, 8.314], [-2.81, -11.92, 8.314], [-2.81, -7.946, 8.314], [-2.81, -3.973, 8.314], [-2.81, 0.0, 8.314], [0.0, 0.0, 8.314], [-4.214, -11.921, 9.617], [-4.213, -7.921, 9.767], [-4.214, -3.975, 9.711], [-7.024, -11.927, 9.626], [-1.404, -7.932, 9.67], [-1.404, -3.972, 9.813], [-1.404, -0.017, 9.662], [-4.213, -0.02, 9.758], [-4.213, -9.939, 9.645], [-4.212, -5.945, 9.747], [-4.212, -2.002, 9.744], [-7.023, -9.95, 9.66], [-1.403, -5.978, 9.73], [-1.403, -1.983, 9.711], [-4.214, -13.877, 9.656], [-7.023, -13.903, 9.639], [-5.591, -9.947, 11.038], [-5.607, -6.008, 11.282], [-5.59, -1.922, 11.252], [-2.835, -9.948, 11.037], [-2.815, -6.009, 11.284], [-2.832, -1.922, 11.254], [-5.644, -13.911, 11.041], [-2.783, -13.912, 11.043], [-5.614, -11.914, 11.039], [-5.653, -8.022, 11.125], [-5.65, -3.972, 11.26], [-2.813, -11.914, 11.039], [-2.774, -8.024, 11.132], [-2.768, -3.972, 11.262], [-2.741, 0.06, 11.093], [-0.066, 0.06, 11.088], [-4.214, -12.056, 12.273], [-4.2, -8.673, 13.061], [-4.208, -3.976, 12.41], [-7.023, -11.78, 12.297], [-1.399, -8.075, 12.353], [-1.396, -3.829, 12.804], [-4.209, -15.797, 12.367], [-7.005, -14.967, 13.26], [-4.213, -10.28, 12.303], [-4.209, -5.762, 12.651], [-4.21, -2.202, 12.637], [-7.023, -9.938, 12.423], [-1.398, -6.269, 12.612], [-1.399, -1.757, 12.561], [-4.214, -13.908, 12.43], [-7.023, -13.54, 12.263], [-9.809, -14.185, 15.474], [-7.002, -8.97, 15.422], [-7.003, -19.682, 15.413], [-5.588, -11.744, 15.309], [-8.409, -6.404, 15.346], [-8.4, -17.202, 15.352], [-8.411, -11.741, 15.307], [-5.597, -6.403, 15.343], [-11.223, -17.202, 15.352], [-7.0, -14.485, 15.222], [-9.811, -8.979, 15.092], [-9.813, -19.745, 14.973], [-6.999, -16.233, 17.652], [-9.808, -10.867, 17.635], [-6.999, -5.546, 17.634], [-8.401, -13.444, 17.694], [-5.594, -8.166, 17.664], [-11.216, -18.792, 17.653], [-5.597, -13.445, 17.695], [-8.405, -8.167, 17.666], [-8.401, -18.791, 17.654], [-9.809, -16.101, 17.708], [-6.998, -10.817, 17.762], [-4.189, -5.546, 17.797], [-6.996, -12.583, 20.066], [-9.806, -7.286, 20.066], [-9.806, -17.881, 20.066], [-11.21, -15.232, 20.066], [-8.401, -9.934, 20.066], [-8.401, -20.53, 20.066], [-8.401, -15.232, 20.066], [-5.591, -9.934, 20.066], [-11.21, -20.53, 20.066], [-9.806, -12.583, 20.066], [-6.996, -7.286, 20.066], [-6.996, -17.881, 20.066], [-9.806, -14.349, 22.421], [-6.996, -9.051, 22.421], [-6.996, -19.647, 22.421], [-5.591, -11.7, 22.421], [-8.401, -6.403, 22.421], [-8.401, -16.998, 22.421], [-8.401, -11.7, 22.421], [-5.591, -6.403, 22.421], [-11.21, -16.998, 22.421], [-6.996, -14.349, 22.421], [-9.806, -9.051, 22.421], [-9.806, -19.647, 22.421]]}, "notes_on_the_results": {"warnings": ["The ceramic's top, from which the height is taken, is at its highest F, and 0.79 Å above the bare face's. Of the atoms in its outer 1 Å, 3 of 8 F have risen by 0.34 to 0.79 Å, 4 of 8 Li have risen by 0.21 to 0.30 Å and 4 of 8 F have sunk by 0.10 to 0.20 Å. The rest have kept their heights within 0.1 Å."]}, "run_times": ["search of a film's placings with PET-MAD (144 atoms): 286 s on 16 vCPUs (AMD EPYC).", "r²SCAN+rVV10 relaxation of a slab, 5 runs (48 to 144 atoms): 47 to 570 s each on 16 vCPUs (AMD EPYC).", "r²SCAN+rVV10 levels of a slab (144 atoms): 91 s on 16 vCPUs (Intel Xeon)."]}